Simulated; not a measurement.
{"material": "monolayer PdSe₂ on TaSe₂", "family": "contacts to monolayer semiconductors", "design": {"channel": "PdSe2", "contact": "TaSe2", "face": null}, "system": "monolayer PdSe₂ on TaSe₂", "channel": "PdSe₂", "contact": "TaSe₂", "contact_structure": "2H", "contact_face": "(0001)", "method": "One unstrained sheet on a slab of the contact, relaxed in r²SCAN+rVV10 by our DFT code, with 0.1 eV of Gaussian smearing, from a structure that the learned potential PET-MAD had chosen and relaxed. The free sheet's HSE06 band edges, with spin–orbit shifts from r²SCAN in VASP, are placed by the electrostatic potential at the sheet's innermost atoms. The values are the cells' weighted mean.", "check_against_measurements": {"summary": "Against published spectra of 18 monolayers on clean conductors (such as those of Bruix et al.), hole barriers were 0.20 eV off (root mean square, and 0.64 at worst), and the change from one channel to another 0.13 eV off, while three monolayer transistors' electron barriers (Xing et al. and Liu et al.) were 0.16 to 0.63 eV under the calculated ones. The change from one contact to another is much less sure: in those spectra it was 0.23 eV off, no better than predicting no change (0.20), and in devices, mostly of thicker flakes that were calculated as one sheet, it was 0.34 eV off against 0.42, a gain that rests on one laboratory's series, with only 5 of 14 large calculated changes measured at half their size or more. One more measured contact gave no result, as its relaxation didn't settle. A later comparison, with one spectrum each of MoSSe, WSSe, PtTe₂, phosphorene, arsenene and PbI₂ (such as that of Sakano et al.), was worse: their hole barriers were 0.38 eV off (0.73 for phosphorene), and a change of channel 0.41 eV, against 0.73 for predicting none. Beyond those, only the dichalcogenides of Mo and W, PtSe₂, InSe and GaSe were compared. The other properties, the metallic compounds and most of the other contacts weren't.", "properties": {"electron barrier": {"bar": "missed, with an error of 0.23 eV in a change of contact in spectra, against 0.20 for predicting no change, though it met the bar in devices and, over all the spectra, for a change of channel", "least_change_taken_as_resolved": "0.45 eV"}, "hole barrier": {"bar": "missed, with an error of 0.23 eV in a change of contact in spectra, against 0.20 for predicting no change, though it met the bar in devices and, over all the spectra, for a change of channel", "least_change_taken_as_resolved": "0.45 eV"}}, "failed": {"a barrier's change between two contacts, against spectra": "an error in a change of 0.23 eV, against a bar of 0.40 and 0.20 for predicting no change, though it beat that against devices"}}, "limits": "This is an ideal, clean and static contact to an undoped sheet, unlike a metal that is evaporated straight onto one. The free sheet's edges are moved rigidly, which leaves out the contact's screening of the gap and the mixing of their states. Barriers read from transistors can be far lower. Only pure Fe, Co and Ni have spin, and no charge density wave is looked for. The sheet can shift one thin slab's work function by up to about 0.3 eV.", "definitions": "The electron barrier is the sheet's conduction edge less the Fermi level, and the hole barrier the Fermi level less its valence edge. The spacing is between the two facing planes of atoms. The work of separation parts the two without letting either relax.", "free_sheet": {"structure": "pentagonal", "lattice_A": [5.642, 5.847], "ionisation_energy_eV": 5.971, "electron_affinity_eV": 3.726}, "values": {"electron_barrier_eV": 1.674, "hole_barrier_eV": 0.571, "work_function_of_slab_underside_eV": 5.6, "vacuum_level_change_on_adding_sheet_eV": -0.176, "rigid_work_of_separation_J_per_m2": 0.303, "spacing_between_outer_planes_A": 3.096}, "cells": [{"contact_thickness": "2 layers", "contact_strains": [0.0216, -0.022], "area_A2": 164.92, "weight": 1, "values": {"electron_barrier_eV": 1.674, "hole_barrier_eV": 0.571, "work_function_of_slab_underside_eV": 5.6, "vacuum_level_change_on_adding_sheet_eV": -0.176, "rigid_work_of_separation_J_per_m2": 0.303, "spacing_between_outer_planes_A": 3.096}, "largest_force_eV_per_A": 0.02, "structure_from_learned_potential": {"cell_A": [[0.0, 5.847, 0.0], [-28.208, 0.0, 0.0], [0.0, 0.0, 28.548]], "symbols": ["Se", "Se", "Pd", "Pd", "Se", "Se", "Se", "Se", "Pd", "Pd", "Se", "Se", "Se", "Se", "Pd", "Pd", "Se", "Se", "Se", "Se", "Pd", "Pd", "Se", "Se", "Se", "Se", "Pd", "Pd", "Se", "Se", "Se", "Se", "Se", "Se", "Se", "Se", "Se", "Se", "Se", "Se", "Se", "Se", "Se", "Se", "Se", "Se", "Ta", "Ta", "Ta", "Ta", "Ta", "Ta", "Ta", "Ta", "Ta", "Ta", "Ta", "Ta", "Ta", "Ta", "Ta", "Ta", "Se", "Se", "Se", "Se", "Se", "Se", "Se", "Se", "Se", "Se", "Se", "Se", "Se", "Se", "Se", "Se", "Se", "Se", "Se", "Se", "Se", "Se", "Se", "Se", "Se", "Se", "Se", "Se", "Se", "Se", "Se", "Se", "Ta", "Ta", "Ta", "Ta", "Ta", "Ta", "Ta", "Ta", "Ta", "Ta", "Ta", "Ta", "Ta", "Ta", "Ta", "Ta", "Se", "Se", "Se", "Se", "Se", "Se", "Se", "Se", "Se", "Se", "Se", "Se", "Se", "Se", "Se", "Se"], "positions_A": [[-30.243, 3.398, 21.543], [-28.613, 6.332, 21.529], [-28.026, 4.093, 20.751], [-25.198, 7.018, 20.722], [-27.43, 7.7, 19.988], [-25.806, 4.773, 19.995], [-24.597, 3.404, 21.503], [-22.979, 6.33, 21.502], [-22.379, 4.096, 20.724], [-19.552, 7.015, 20.758], [-21.768, 7.699, 19.996], [-20.145, 4.774, 19.995], [-18.965, 3.406, 21.538], [-17.333, 6.323, 21.548], [-16.746, 4.088, 20.756], [-13.914, 7.014, 20.734], [-16.154, 7.685, 20.005], [-14.518, 4.761, 20.008], [-13.313, 3.398, 21.525], [-11.691, 6.337, 21.502], [-11.098, 4.1, 20.732], [-8.272, 7.022, 20.732], [-10.494, 7.71, 19.983], [-8.876, 4.784, 19.984], [-7.678, 3.412, 21.504], [-6.055, 6.323, 21.522], [-5.457, 4.092, 20.731], [-2.626, 7.011, 20.748], [-4.854, 7.687, 20.002], [-3.218, 4.76, 20.001], [-1.759, 3.008, 16.898], [0.006, 0.082, 16.899], [-5.285, 3.022, 16.867], [-3.53, 0.095, 16.872], [-8.807, 3.001, 16.887], [-7.04, 0.086, 16.889], [-12.339, 3.009, 16.89], [-10.571, 0.078, 16.886], [-15.85, 3.018, 16.873], [-14.094, 0.099, 16.868], [-19.385, 3.005, 16.9], [-17.621, 0.085, 16.899], [-22.92, 3.019, 16.881], [-21.155, 0.085, 16.883], [-26.433, 3.008, 16.882], [-24.667, 0.096, 16.88], [-3.516, 2.063, 15.222], [-1.755, 4.972, 15.234], [-7.05, 2.046, 15.222], [-5.29, 4.983, 15.212], [-10.574, 2.051, 15.231], [-8.808, 4.974, 15.231], [-14.093, 2.06, 15.212], [-12.332, 4.969, 15.222], [-17.627, 2.048, 15.235], [-15.866, 4.986, 15.222], [-21.149, 2.06, 15.233], [-19.386, 4.973, 15.236], [-24.675, 2.054, 15.218], [-22.915, 4.977, 15.218], [-28.204, 2.049, 15.236], [-26.441, 4.983, 15.233], [-1.75, 3.015, 13.569], [0.005, 0.091, 13.574], [-5.284, 3.009, 13.56], [-3.513, 0.091, 13.566], [-8.813, 3.012, 13.569], [-7.054, 0.087, 13.559], [-12.327, 3.01, 13.56], [-10.568, 0.089, 13.57], [-15.868, 3.014, 13.567], [-14.097, 0.086, 13.562], [-19.386, 3.014, 13.574], [-17.63, 0.091, 13.57], [-22.908, 3.01, 13.563], [-21.144, 0.093, 13.573], [-26.445, 3.016, 13.572], [-24.68, 0.087, 13.563], [-1.763, 0.974, 10.32], [-28.208, 3.898, 10.32], [-5.289, 0.974, 10.32], [-3.526, 3.898, 10.32], [-8.815, 0.974, 10.32], [-7.052, 3.898, 10.32], [-12.341, 0.974, 10.32], [-10.578, 3.898, 10.32], [-15.867, 0.974, 10.32], [-14.104, 3.898, 10.32], [-19.393, 0.974, 10.32], [-17.63, 3.898, 10.32], [-22.919, 0.974, 10.32], [-21.156, 3.898, 10.32], [-26.445, 0.974, 10.32], [-24.682, 3.898, 10.32], [-3.526, 1.949, 8.667], [-1.763, 4.872, 8.667], [-7.052, 1.949, 8.667], [-5.289, 4.872, 8.667], [-10.578, 1.949, 8.667], [-8.815, 4.872, 8.667], [-14.104, 1.949, 8.667], [-12.341, 4.872, 8.667], [-17.63, 1.949, 8.667], [-15.867, 4.872, 8.667], [-21.156, 1.949, 8.667], [-19.393, 4.872, 8.667], [-24.682, 1.949, 8.667], [-22.919, 4.872, 8.667], [-28.208, 1.949, 8.667], [-26.445, 4.872, 8.667], [-1.763, 0.974, 7.0], [-28.208, 3.898, 7.0], [-5.289, 0.974, 7.0], [-3.526, 3.898, 7.0], [-8.815, 0.974, 7.0], [-7.052, 3.898, 7.0], [-12.341, 0.974, 7.0], [-10.578, 3.898, 7.0], [-15.867, 0.974, 7.0], [-14.104, 3.898, 7.0], [-19.393, 0.974, 7.0], [-17.63, 3.898, 7.0], [-22.919, 0.974, 7.0], [-21.156, 3.898, 7.0], [-26.445, 0.974, 7.0], [-24.682, 3.898, 7.0]]}, "structure_after_dft": {"cell_A": [[0.0, 5.847, 0.0], [-28.208, 0.0, 0.0], [0.0, 0.0, 28.548]], "symbols": ["Se", "Se", "Pd", "Pd", "Se", "Se", "Se", "Se", "Pd", "Pd", "Se", "Se", "Se", "Se", "Pd", "Pd", "Se", "Se", "Se", "Se", "Pd", "Pd", "Se", "Se", "Se", "Se", "Pd", "Pd", "Se", "Se", "Se", "Se", "Se", "Se", "Se", "Se", "Se", "Se", "Se", "Se", "Se", "Se", "Se", "Se", "Se", "Se", "Ta", "Ta", "Ta", "Ta", "Ta", "Ta", "Ta", "Ta", "Ta", "Ta", "Ta", "Ta", "Ta", "Ta", "Ta", "Ta", "Se", "Se", "Se", "Se", "Se", "Se", "Se", "Se", "Se", "Se", "Se", "Se", "Se", "Se", "Se", "Se", "Se", "Se", "Se", "Se", "Se", "Se", "Se", "Se", "Se", "Se", "Se", "Se", "Se", "Se", "Se", "Se", "Ta", "Ta", "Ta", "Ta", "Ta", "Ta", "Ta", "Ta", "Ta", "Ta", "Ta", "Ta", "Ta", "Ta", "Ta", "Ta", "Se", "Se", "Se", "Se", "Se", "Se", "Se", "Se", "Se", "Se", "Se", "Se", "Se", "Se", "Se", "Se"], "positions_A": [[-30.238, 3.278, 21.445], [-28.63, 6.214, 21.442], [-28.025, 3.988, 20.676], [-25.194, 6.921, 20.694], [-27.411, 7.606, 19.932], [-25.799, 4.685, 19.96], [-24.592, 3.297, 21.475], [-22.986, 6.221, 21.475], [-22.384, 3.998, 20.694], [-19.554, 6.912, 20.676], [-21.779, 7.609, 19.96], [-20.168, 4.684, 19.933], [-18.948, 3.291, 21.442], [-17.341, 6.201, 21.444], [-16.741, 3.978, 20.656], [-13.912, 6.908, 20.668], [-16.14, 7.583, 19.916], [-14.508, 4.662, 19.934], [-13.315, 3.283, 21.465], [-11.708, 6.228, 21.46], [-11.101, 4.002, 20.699], [-8.27, 6.925, 20.7], [-10.485, 7.624, 19.959], [-8.886, 4.7, 19.96], [-7.663, 3.304, 21.461], [-6.056, 6.207, 21.467], [-5.458, 3.985, 20.669], [-2.63, 6.901, 20.657], [-4.862, 7.586, 19.936], [-3.231, 4.66, 19.917], [-1.754, 3.044, 16.848], [-0.008, 0.091, 16.874], [-5.28, 3.048, 16.833], [-3.546, 0.124, 16.828], [-8.826, 3.012, 16.855], [-7.045, 0.128, 16.847], [-12.351, 3.049, 16.851], [-10.567, 0.092, 16.849], [-15.849, 3.048, 16.829], [-14.113, 0.125, 16.828], [-19.386, 3.013, 16.873], [-17.639, 0.121, 16.846], [-22.937, 3.044, 16.85], [-21.146, 0.117, 16.829], [-26.455, 3.041, 16.829], [-24.664, 0.12, 16.85], [-3.49, 2.086, 15.173], [-1.786, 5.036, 15.187], [-7.052, 2.121, 15.184], [-5.316, 4.985, 15.165], [-10.609, 2.065, 15.193], [-8.786, 4.974, 15.193], [-14.084, 2.066, 15.164], [-12.338, 5.032, 15.183], [-17.609, 2.113, 15.186], [-15.902, 5.008, 15.171], [-21.171, 2.122, 15.192], [-19.39, 4.948, 15.19], [-24.711, 2.068, 15.176], [-22.891, 4.992, 15.176], [-28.211, 2.024, 15.191], [-26.431, 5.046, 15.192], [-1.747, 3.05, 13.534], [-0.001, 0.1, 13.514], [-5.283, 3.033, 13.509], [-3.534, 0.119, 13.514], [-8.83, 3.027, 13.526], [-7.06, 0.131, 13.529], [-12.336, 3.052, 13.524], [-10.563, 0.108, 13.532], [-15.861, 3.042, 13.511], [-14.109, 0.11, 13.512], [-19.394, 3.022, 13.513], [-17.647, 0.127, 13.533], [-22.928, 3.034, 13.518], [-21.144, 0.127, 13.54], [-26.458, 3.05, 13.54], [-24.675, 0.11, 13.518], [-1.763, 0.974, 10.409], [-28.208, 3.898, 10.409], [-5.289, 0.974, 10.409], [-3.526, 3.898, 10.409], [-8.815, 0.974, 10.409], [-7.052, 3.898, 10.409], [-12.341, 0.974, 10.409], [-10.578, 3.898, 10.409], [-15.867, 0.974, 10.409], [-14.104, 3.898, 10.409], [-19.393, 0.974, 10.409], [-17.63, 3.898, 10.409], [-22.919, 0.974, 10.409], [-21.156, 3.898, 10.409], [-26.445, 0.974, 10.409], [-24.682, 3.898, 10.409], [-3.526, 1.949, 8.753], [-1.763, 4.872, 8.753], [-7.052, 1.949, 8.753], [-5.289, 4.872, 8.753], [-10.578, 1.949, 8.753], [-8.815, 4.872, 8.753], [-14.104, 1.949, 8.753], [-12.341, 4.872, 8.753], [-17.63, 1.949, 8.753], [-15.867, 4.872, 8.753], [-21.156, 1.949, 8.753], [-19.393, 4.872, 8.753], [-24.682, 1.949, 8.753], [-22.919, 4.872, 8.753], [-28.208, 1.949, 8.753], [-26.445, 4.872, 8.753], [-1.763, 0.974, 7.087], [-28.208, 3.898, 7.087], [-5.289, 0.974, 7.087], [-3.526, 3.898, 7.087], [-8.815, 0.974, 7.087], [-7.052, 3.898, 7.087], [-12.341, 0.974, 7.087], [-10.578, 3.898, 7.087], [-15.867, 0.974, 7.087], [-14.104, 3.898, 7.087], [-19.393, 0.974, 7.087], [-17.63, 3.898, 7.087], [-22.919, 0.974, 7.087], [-21.156, 3.898, 7.087], [-26.445, 0.974, 7.087], [-24.682, 3.898, 7.087]]}}], "run_times": ["starting structure from the learned potential PET-MAD (126 atoms): 61 s on 16 vCPUs (AMD EPYC).", "r²SCAN+rVV10 relaxation in our DFT code (126 atoms): 2,429 s on 60 vCPUs (AMD EPYC).", "r²SCAN+rVV10 single point in our DFT code (126 atoms): 571 s on 60 vCPUs (Intel Xeon).", "r²SCAN+rVV10 single points on the whole and its two parts in our DFT code (126 atoms): 414 s on 60 vCPUs (AMD EPYC)."]}